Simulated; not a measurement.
{"formula": "Ag2ZrS3", "space_group": "C2/m", "property": "relaxed structure and formation energy", "method": {"name": "r²SCAN", "program": "dft", "known_error": "On compounds other than oxides and halides in our tests, it missed measured formation enthalpies by 0.06 eV per atom and volumes by 1.6% on average. Its competing phases and elements may have used any of our builds. Put on one zero, their energies agreed within 0.13 meV per atom in nine of ten, but about one magnetic run in fifty ended in another state."}, "notes": ["The hull is built from a list of measured and predicted phases of these elements, in the same method. Most of those were relaxed by a learned potential and then loosely by DFT, which in a few left the potential's cell as it was.", "In our tests the cohesive energies of 22 transition metals missed by 0.4 eV per atom on average, and a compound carries its elements' errors in proportion.", "A label such as Ag1 counts that element's sites, in the structure's order.", "The formation energy is relative to fcc Ag, ω-Zr (lower in r²SCAN than its usual form) and orthorhombic S₈.", "Our list of phases has no other structure of this formula, so none was compared.", "r²SCAN puts Cu's and Ag's filled d levels too high, so such a compound's gap is typically 0.6 to 1.1 eV too narrow, and can close."], "structure": {"cell": {"a": 19.239, "b": 3.828, "c": 7.066, "beta": 90.96}, "sites": [["Ag", "4i", 0.0228, 0, 0.3092], ["Ag", "4i", 0.3088, 0, 0.0269], ["Zr", "4i", 0.3458, 0, 0.5637], ["S", "4i", 0.1054, 0, 0.6354], ["S", "4i", 0.2364, 0, 0.3055], ["S", "4i", 0.4174, 0, 0.8519]], "relaxed_in": "r²SCAN", "before_relaxation": {"source": "a calculated one from the Open Quantum Materials Database", "space_group": "C2/m", "cell": {"a": 19.245, "b": 3.855, "c": 7.139, "beta": 90.16}, "sites": [["Ag", "4i", 0.026, 0, 0.3128], ["Ag", "4i", 0.3078, 0, 0.024], ["Zr", "4i", 0.3466, 0, 0.5651], ["S", "4i", 0.1044, 0, 0.6343], ["S", "4i", 0.2375, 0, 0.3086], ["S", "4i", 0.4174, 0, 0.8526]]}}, "values": {"formation_energy_eV_per_atom": -0.929, "energy_above_hull_meV_per_atom": 29, "cohesive_energy_eV_per_atom": 4.31, "band_gap_eV": 1.1, "gap_is_direct": true, "least_direct_gap_eV": 1.1, "density_g_per_cm3": 5.15, "volume_Å3_per_atom": 21.68, "magnetic_order": "none", "dimensions_of_bonding": 3, "is_polar": false, "nearest_neighbours_Å": {"Ag–S": 2.43, "Zr–S": 2.44}, "neighbours": {"Ag1": "4 S (1 at 2.50, 2 at 2.52 and 1 at 2.78 Å), 1 Ag at 2.85 Å and 2 Zr at 3.28 Å [AgS₄ tetrahedron, uneven bonds, angles 97 to 122°]", "Ag2": "4 S (1 at 2.43, 1 at 2.45 and 2 at 3.14 Å, the nearest two 156° apart), 2 Ag at 2.98 Å and 1 Zr at 3.36 Å [AgS₄, with angles of 75, 81, 117 and 156°; 2 more S at 3.46 Å]", "Zr": "6 S at 2.44 to 2.76 Å and 3 Ag (2 at 3.28 and 1 at 3.36 Å) [ZrS₆ octahedron, uneven bonds, angles 77 to 105°]", "S1": "2 Ag at 2.50 and 2.78 Å and 2 Zr at 2.56 Å", "S2": "3 Ag (1 at 2.43 and 2 at 3.14 Å) and 3 Zr (2 at 2.66 and 1 at 2.76 Å)", "S3": "1 Zr at 2.44 Å and 3 Ag (1 at 2.45 and 2 at 2.52 Å)"}, "shortest_distances_of_other_pairs_Å": {"Zr–Zr": 3.83}, "lowest_mixture_of_other_formulas": [{"formula": "Ag2S", "space_group": "Cmcm", "share_of_atoms": 0.5, "formation_energy_eV_per_atom": -0.125, "structure_is_from": "the Materials Project"}, {"formula": "ZrS2", "space_group": "P-3m1", "share_of_atoms": 0.5, "formation_energy_eV_per_atom": -1.793, "structure_is_from": "the Materials Project"}], "energy_above_that_mixture_meV_per_atom": 29}, "notes_on_the_results": {"notes": ["DFT reaches this structure both by itself and after a learned potential has taken the relaxation's first steps. No distortion of lower symmetry was looked for, except any that an order of spins or orbitals brings, so the crystal may be unstable against one.", "Through its 4 S, Ag1 shares edges with 1 Ag and 2 Zr, and corners with 4 Ag (Ag–S–Ag 99 to 129°) and 2 Zr. Through its 4 S, Ag2 shares a face with 1 Zr, edges with 2 Ag, and corners with 4 Ag (Ag–S–Ag 75 to 129°) and 7 Zr. Through its 6 S, Zr shares a face with 1 Ag, edges with 2 Ag and 4 Zr, and corners with 9 Ag.", "No moments survive from a start with parallel spins.", "The band gap is direct, at the zone-boundary point k = (0, 0, 0.5). The valence bands are as high at the zone-boundary point k = (1, 0, 0), to within 0.01 eV. Here k is in the reciprocal axes of the conventional cell."]}, "run_times": {"relaxation_and_ground_state": ["The learned potential PET-MAD, first guess at the structure, which DFT may not use (12 atoms): 15 s on 4 vCPUs (Intel Xeon).", "r²SCAN single point, 3 runs (12 atoms): from 9 s (36 k-points, spin-polarised) to 19 s (144 k-points) on 4 vCPUs (AMD EPYC), summing to 45 s.", "r²SCAN relaxation, 2 runs (12 atoms): 12 s (25 k-points, 5 steps) and 23 s (36 k-points, 9 steps) on 4 vCPUs (AMD EPYC).", "r²SCAN single point with band energies (12 atoms, 36 k-points, bands at 99 k-points): 13 s on 16 vCPUs (AMD EPYC).", "r²SCAN single point with band energies, 2 runs (12 atoms, 36 k-points): 13 s (bands at 20 k-points) and 17 s (bands at 42 k-points) on 4 vCPUs (AMD EPYC).", "Together these used 12 vCPU-minutes."]}}